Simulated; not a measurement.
{"formula": "Sc4P3S", "space_group": "Pm-3m", "property": "relaxed structure and formation energy", "method": {"name": "r²SCAN", "program": "dft", "known_error": "On compounds other than oxides and halides in our tests, it missed measured formation enthalpies by 0.06 eV per atom and volumes by 1.6% on average. Its competing phases and elements may have used any of our builds. Put on one zero, their energies agreed within 0.13 meV per atom in nine of ten, but about one magnetic run in fifty ended in another state."}, "notes": ["A learned potential took the relaxation's first steps, and DFT finished it. No distortion of lower symmetry was looked for, except any that an order of spins or orbitals brings, so the crystal may be unstable against one.", "The hull is built from a list of measured and predicted phases of these elements, in the same method. Most of those were relaxed by a learned potential and then loosely by DFT, which in a few left the potential's cell as it was.", "In our tests the cohesive energies of 22 transition metals missed by 0.4 eV per atom on average, and a compound carries its elements' errors in proportion.", "The states at the Fermi level are averaged over about 0.1 eV.", "A label such as Sc1 counts that element's sites, in the structure's order.", "The formation energy is relative to hcp Sc (ferromagnetic in r²SCAN, unlike the real metal; the moments lower that metal by about 40 meV per Sc atom), black P (measured enthalpies usually start from red P or else from white P, which lies higher) and orthorhombic S₈."], "structure": {"cell": {"a": 5.288}, "sites": [["Sc", "1a", 0, 0, 0], ["Sc", "3c", 0, 0.5, 0.5], ["P", "3d", 0.5, 0, 0], ["S", "1b", 0.5, 0.5, 0.5]], "relaxed_in": "r²SCAN", "before_relaxation": {"source": "a calculated one from the Alexandria database", "space_group": "Pm-3m", "cell": {"a": 5.288}, "sites": [["Sc", "1a", 0, 0, 0], ["Sc", "3c", 0, 0.5, 0.5], ["P", "3d", 0.5, 0, 0], ["S", "1b", 0.5, 0.5, 0.5]]}}, "values": {"formation_energy_eV_per_atom": -1.852, "energy_above_hull_meV_per_atom": 4, "cohesive_energy_eV_per_atom": 5.51, "band_gap_eV": 0.0, "states_at_fermi_level_per_eV_per_atom": 0.22, "unenhanced_sommerfeld_coefficient_mJ_per_K2_per_mol_of_atoms": 0.51, "density_g_per_cm3": 3.42, "volume_Å3_per_atom": 18.48, "magnetic_order": "none", "dimensions_of_bonding": 3, "is_polar": false, "nearest_neighbours_Å": {"Sc–P": 2.64, "Sc–S": 2.64}, "neighbours": {"Sc1": "6 P at 2.64 Å [ScP₆ octahedron]", "Sc2": "4 P at 2.64 Å and 2 S at 2.64 Å [ScP₄S₂ octahedron]", "P": "6 Sc at 2.64 Å", "S": "6 Sc at 2.64 Å"}, "shortest_distances_of_other_pairs_Å": {"Sc–Sc": 3.74}, "lowest_mixture_of_other_formulas": [{"formula": "Sc5P4S", "space_group": "I4/m", "share_of_atoms": 0.625, "formation_energy_eV_per_atom": -1.831, "structure_is_from": "Alexandria"}, {"formula": "Sc3P2S", "space_group": "Immm", "share_of_atoms": 0.375, "formation_energy_eV_per_atom": -1.899, "structure_is_from": "OQMD"}], "energy_above_that_mixture_meV_per_atom": 4}, "notes_on_the_results": {"notes": ["Through its 6 P, Sc1 shares edges with 12 Sc, and corners with 6 Sc (Sc–P–Sc 180°). Through its 4 P and 2 S, Sc2 shares edges with 12 Sc, and corners with 6 Sc (Sc–S/P–Sc 180°).", "Another structure of this formula, one from Alexandria in space group Cmmm, lies 2 meV per atom below the crystal, which counts as a tie, and has nearly the same volume.", "No lower state came from starting with parallel spins."]}, "run_times": {"relaxation_and_ground_state": ["The learned potential PET-MAD, first guess at the structure, which DFT may not use (8 atoms): 9 s on 4 vCPUs (Intel Xeon).", "r²SCAN single point, 5 runs (8 atoms): from 6 s (256 k-points, light settings) to 9 s (686 k-points) on 4 vCPUs (AMD EPYC), summing to 38 s.", "r²SCAN relaxation (8 atoms, 256 k-points, 4 steps): 7 s on 4 vCPUs (AMD EPYC).", "r²SCAN single point with band energies (8 atoms, 500 k-points, bands at 68 k-points): 12 s on 4 vCPUs (AMD EPYC).", "Together these used 4.4 vCPU-minutes."]}}